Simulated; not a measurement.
{"formula": "LaFeO3", "space_group": "Pnma", "property": "shifts of the vibrations at Γ with pressure", "method": {"name": "harmonic modes at Γ, from force constants by displacements in r²SCAN+U, in cells with 2% less and more volume, with the shape and atoms relaxed, in the same magnetic order", "program": "The DFT code, with our own scripts for the modes and their slopes", "known_error": "We haven't tested a magnet's slopes against measurement, but in 14 insulators without moments, half of 62 measured slopes, all under 10 cm⁻¹ per GPa, were met within 0.4."}, "notes": ["A Grüneisen parameter is −d ln ν/d ln V, and a slope is that times the frequency over the bulk modulus, both at zero pressure and 0 K.", "In our tests, two codes' Grüneisen parameters differed by up to 0.15 for lines above 170 cm⁻¹, and mostly by up to 0.4 for those from 90 to 150, and none under 90 was compared. For a line near 90 cm⁻¹ that pressure softens fast, they were −5.9 and −4.4.", "Polar modes are taken at their transverse frequencies.", "The remaining notes are on the crystal's structure and ground state.", "In our tests on oxides, the gap in r²SCAN with a U missed measured ones by 0.5 eV on average, and was about as often too wide as too narrow.", "r²SCAN+U can choose the wrong magnetic order, or give one to a crystal that really has none."], "values": {"highest_mode_slope_cm-1_per_GPa": 6.6, "highest_mode_gruneisen_parameter": 1.72, "least_gruneisen_parameter_of_modes_from_50_cm-1": -1.8, "modes": [{"frequency_cm-1": 84, "symmetry": "Au", "allowed_in": "neither Raman nor infrared", "gruneisen_parameter": 1.3, "slope_cm-1_per_GPa": 0.6, "kinetic_energy_and_motion": "La 93%"}, {"frequency_cm-1": 84, "symmetry": "Ag", "allowed_in": "Raman", "gruneisen_parameter": -0.5, "slope_cm-1_per_GPa": -0.2, "kinetic_energy_and_motion": "La 87%"}, {"frequency_cm-1": 103, "symmetry": "B2g", "allowed_in": "Raman", "gruneisen_parameter": 1.2, "slope_cm-1_per_GPa": 0.7, "kinetic_energy_and_motion": "La 97%"}, {"frequency_cm-1": 107, "symmetry": "B1u", "allowed_in": "infrared", "gruneisen_parameter": 1.6, "slope_cm-1_per_GPa": 1.0, "kinetic_energy_and_motion": "La 85%"}, {"frequency_cm-1": 112, "symmetry": "B3u", "allowed_in": "infrared", "gruneisen_parameter": 2.2, "slope_cm-1_per_GPa": 1.4, "kinetic_energy_and_motion": "La 80%, Fe 16%"}, {"frequency_cm-1": 129, "symmetry": "Ag", "allowed_in": "Raman", "gruneisen_parameter": 1.3, "slope_cm-1_per_GPa": 1.0, "kinetic_energy_and_motion": "La 66%, O 34%"}, {"frequency_cm-1": 136, "symmetry": "B3g", "allowed_in": "Raman", "gruneisen_parameter": 2.0, "slope_cm-1_per_GPa": 1.6, "kinetic_energy_and_motion": "La 98%"}, {"frequency_cm-1": 140, "symmetry": "B2g", "allowed_in": "Raman", "gruneisen_parameter": 1.0, "slope_cm-1_per_GPa": 0.8, "kinetic_energy_and_motion": "La 99%"}, {"frequency_cm-1": 142, "symmetry": "B1g", "allowed_in": "Raman", "gruneisen_parameter": -1.8, "slope_cm-1_per_GPa": -1.5, "kinetic_energy_and_motion": "O 85%, La 15%"}, {"frequency_cm-1": 156, "symmetry": "B3u", "allowed_in": "infrared", "gruneisen_parameter": 1.5, "slope_cm-1_per_GPa": 1.4, "kinetic_energy_and_motion": "La 42%, O 34%, Fe 24%"}, {"frequency_cm-1": 156, "symmetry": "B2u", "allowed_in": "infrared", "gruneisen_parameter": 2.3, "slope_cm-1_per_GPa": 2.0, "kinetic_energy_and_motion": "O 42%, La 37%, Fe 21%"}, {"frequency_cm-1": 164, "symmetry": "B1u", "allowed_in": "infrared", "gruneisen_parameter": 2.2, "slope_cm-1_per_GPa": 2.1, "kinetic_energy_and_motion": "La 39%, O 34%, Fe 27%"}, {"frequency_cm-1": 166, "symmetry": "Au", "allowed_in": "neither Raman nor infrared", "gruneisen_parameter": 1.3, "slope_cm-1_per_GPa": 1.2, "kinetic_energy_and_motion": "Fe 64%, O 31%"}, {"frequency_cm-1": 168, "symmetry": "B2g", "allowed_in": "Raman", "gruneisen_parameter": -1.7, "slope_cm-1_per_GPa": -1.7, "kinetic_energy_and_motion": "O 98%"}, {"frequency_cm-1": 168, "symmetry": "B2u", "allowed_in": "infrared", "gruneisen_parameter": 1.2, "slope_cm-1_per_GPa": 1.2, "kinetic_energy_and_motion": "Fe 73%, O 24%"}, {"frequency_cm-1": 171, "symmetry": "B1g", "allowed_in": "Raman", "gruneisen_parameter": 1.63, "slope_cm-1_per_GPa": 1.6, "kinetic_energy_and_motion": "La 75%, O 25%"}, {"frequency_cm-1": 181, "symmetry": "Ag", "allowed_in": "Raman", "gruneisen_parameter": 0.57, "slope_cm-1_per_GPa": 0.6, "kinetic_energy_and_motion": "O 55%, La 45%"}, {"frequency_cm-1": 202, "symmetry": "Au", "allowed_in": "neither Raman nor infrared", "gruneisen_parameter": 1.07, "slope_cm-1_per_GPa": 1.2, "kinetic_energy_and_motion": "Fe 96%"}, {"frequency_cm-1": 233, "symmetry": "B3u", "allowed_in": "infrared", "gruneisen_parameter": 1.63, "slope_cm-1_per_GPa": 2.2, "kinetic_energy_and_motion": "O 64%, Fe 36%"}, {"frequency_cm-1": 240, "symmetry": "B1u", "allowed_in": "infrared", "gruneisen_parameter": 1.17, "slope_cm-1_per_GPa": 1.6, "kinetic_energy_and_motion": "O 61%, Fe 34%"}, {"frequency_cm-1": 250, "symmetry": "Au", "allowed_in": "neither Raman nor infrared", "gruneisen_parameter": 1.32, "slope_cm-1_per_GPa": 1.9, "kinetic_energy_and_motion": "O 77%, Fe 23%"}, {"frequency_cm-1": 256, "symmetry": "B3u", "allowed_in": "infrared", "gruneisen_parameter": 0.86, "slope_cm-1_per_GPa": 1.3, "kinetic_energy_and_motion": "O 58%, Fe 41%"}, {"frequency_cm-1": 260, "symmetry": "B1u", "allowed_in": "infrared", "gruneisen_parameter": 1.57, "slope_cm-1_per_GPa": 2.3, "kinetic_energy_and_motion": "O 55%, Fe 44%"}, {"frequency_cm-1": 266, "symmetry": "B2u", "allowed_in": "infrared", "gruneisen_parameter": 1.53, "slope_cm-1_per_GPa": 2.3, "kinetic_energy_and_motion": "Fe 60%, O 39%"}, {"frequency_cm-1": 273, "symmetry": "Ag", "allowed_in": "Raman", "gruneisen_parameter": 0.15, "slope_cm-1_per_GPa": 0.2, "kinetic_energy_and_motion": "O 100%"}, {"frequency_cm-1": 284, "symmetry": "B3u", "allowed_in": "infrared", "gruneisen_parameter": 1.54, "slope_cm-1_per_GPa": 2.5, "kinetic_energy_and_motion": "Fe 55%, O 45%"}, {"frequency_cm-1": 294, "symmetry": "B2u", "allowed_in": "infrared", "gruneisen_parameter": 1.61, "slope_cm-1_per_GPa": 2.7, "kinetic_energy_and_motion": "O 68%, Fe 30%"}, {"frequency_cm-1": 301, "symmetry": "B3u", "allowed_in": "infrared", "gruneisen_parameter": 1.82, "slope_cm-1_per_GPa": 3.1, "kinetic_energy_and_motion": "Fe 52%, O 34%"}, {"frequency_cm-1": 303, "symmetry": "Ag", "allowed_in": "Raman", "gruneisen_parameter": 0.69, "slope_cm-1_per_GPa": 1.2, "kinetic_energy_and_motion": "O 99%"}, {"frequency_cm-1": 304, "symmetry": "Au", "allowed_in": "neither Raman nor infrared", "gruneisen_parameter": 1.39, "slope_cm-1_per_GPa": 2.4, "kinetic_energy_and_motion": "O 71%, Fe 28%"}, {"frequency_cm-1": 307, "symmetry": "B3g", "allowed_in": "Raman", "gruneisen_parameter": 0.98, "slope_cm-1_per_GPa": 1.7, "kinetic_energy_and_motion": "O 98%"}, {"frequency_cm-1": 310, "symmetry": "B1u", "allowed_in": "infrared", "gruneisen_parameter": 1.08, "slope_cm-1_per_GPa": 1.9, "kinetic_energy_and_motion": "Fe 82%, O 17%"}, {"frequency_cm-1": 310, "symmetry": "Au", "allowed_in": "neither Raman nor infrared", "gruneisen_parameter": 1.67, "slope_cm-1_per_GPa": 3.0, "kinetic_energy_and_motion": "Fe 80%, O 18%; stretches Fe–O"}, {"frequency_cm-1": 311, "symmetry": "B2u", "allowed_in": "infrared", "gruneisen_parameter": 1.77, "slope_cm-1_per_GPa": 3.1, "kinetic_energy_and_motion": "Fe 88%; stretches Fe–O"}, {"frequency_cm-1": 322, "symmetry": "B1u", "allowed_in": "infrared", "gruneisen_parameter": 1.46, "slope_cm-1_per_GPa": 2.7, "kinetic_energy_and_motion": "O 86%"}, {"frequency_cm-1": 329, "symmetry": "B1g", "allowed_in": "Raman", "gruneisen_parameter": 1.5, "slope_cm-1_per_GPa": 2.8, "kinetic_energy_and_motion": "O 93%"}, {"frequency_cm-1": 335, "symmetry": "B2g", "allowed_in": "Raman", "gruneisen_parameter": 1.4, "slope_cm-1_per_GPa": 2.7, "kinetic_energy_and_motion": "O 99%"}, {"frequency_cm-1": 343, "symmetry": "B1u", "allowed_in": "infrared", "gruneisen_parameter": 1.24, "slope_cm-1_per_GPa": 2.4, "kinetic_energy_and_motion": "Fe 52%, O 42%"}, {"frequency_cm-1": 391, "symmetry": "B3u", "allowed_in": "infrared", "gruneisen_parameter": 0.88, "slope_cm-1_per_GPa": 2.0, "kinetic_energy_and_motion": "O 66%, Fe 30%"}, {"frequency_cm-1": 406, "symmetry": "B2g", "allowed_in": "Raman", "gruneisen_parameter": 0.54, "slope_cm-1_per_GPa": 1.3, "kinetic_energy_and_motion": "O 99%"}, {"frequency_cm-1": 413, "symmetry": "B1u", "allowed_in": "infrared", "gruneisen_parameter": 0.35, "slope_cm-1_per_GPa": 0.8, "kinetic_energy_and_motion": "O 86%"}, {"frequency_cm-1": 416, "symmetry": "B3g", "allowed_in": "Raman", "gruneisen_parameter": 0.85, "slope_cm-1_per_GPa": 2.0, "kinetic_energy_and_motion": "O 100%"}, {"frequency_cm-1": 421, "symmetry": "Ag", "allowed_in": "Raman", "gruneisen_parameter": 1.81, "slope_cm-1_per_GPa": 4.4, "kinetic_energy_and_motion": "O 100%; stretches Fe–O"}, {"frequency_cm-1": 426, "symmetry": "B3g", "allowed_in": "Raman", "gruneisen_parameter": 3.16, "slope_cm-1_per_GPa": 7.7, "kinetic_energy_and_motion": "O 100%; stretches Fe–O"}, {"frequency_cm-1": 428, "symmetry": "B1g", "allowed_in": "Raman", "gruneisen_parameter": 3.16, "slope_cm-1_per_GPa": 7.8, "kinetic_energy_and_motion": "O 100%; stretches Fe–O"}, {"frequency_cm-1": 438, "symmetry": "Ag", "allowed_in": "Raman", "gruneisen_parameter": 2.24, "slope_cm-1_per_GPa": 5.6, "kinetic_energy_and_motion": "O 100%; stretches Fe–O"}, {"frequency_cm-1": 490, "symmetry": "Au", "allowed_in": "neither Raman nor infrared", "gruneisen_parameter": 2.9, "slope_cm-1_per_GPa": 8.2, "kinetic_energy_and_motion": "O 96%; stretches Fe–O"}, {"frequency_cm-1": 492, "symmetry": "B2g", "allowed_in": "Raman", "gruneisen_parameter": 0.81, "slope_cm-1_per_GPa": 2.3, "kinetic_energy_and_motion": "O 100%"}, {"frequency_cm-1": 499, "symmetry": "B3u", "allowed_in": "infrared", "gruneisen_parameter": 0.8, "slope_cm-1_per_GPa": 2.3, "kinetic_energy_and_motion": "O 80%, Fe 20%"}, {"frequency_cm-1": 503, "symmetry": "B2u", "allowed_in": "infrared", "gruneisen_parameter": 2.58, "slope_cm-1_per_GPa": 7.4, "kinetic_energy_and_motion": "O 97%; stretches Fe–O"}, {"frequency_cm-1": 517, "symmetry": "B3u", "allowed_in": "infrared", "gruneisen_parameter": 2.16, "slope_cm-1_per_GPa": 6.4, "kinetic_energy_and_motion": "O 96%; stretches Fe–O"}, {"frequency_cm-1": 522, "symmetry": "Au", "allowed_in": "neither Raman nor infrared", "gruneisen_parameter": 2.52, "slope_cm-1_per_GPa": 7.5, "kinetic_energy_and_motion": "O 97%; stretches Fe–O"}, {"frequency_cm-1": 524, "symmetry": "B2u", "allowed_in": "infrared", "gruneisen_parameter": 2.3, "slope_cm-1_per_GPa": 6.9, "kinetic_energy_and_motion": "O 98%; stretches Fe–O"}, {"frequency_cm-1": 544, "symmetry": "B1u", "allowed_in": "infrared", "gruneisen_parameter": 2.19, "slope_cm-1_per_GPa": 6.8, "kinetic_energy_and_motion": "O 98%; stretches Fe–O"}, {"frequency_cm-1": 593, "symmetry": "B1g", "allowed_in": "Raman", "gruneisen_parameter": 1.71, "slope_cm-1_per_GPa": 5.8, "kinetic_energy_and_motion": "O 98%; stretches Fe–O"}, {"frequency_cm-1": 638, "symmetry": "B2g", "allowed_in": "Raman", "gruneisen_parameter": 1.76, "slope_cm-1_per_GPa": 6.4, "kinetic_energy_and_motion": "O 100%; stretches Fe–O"}, {"frequency_cm-1": 666, "symmetry": "B3g", "allowed_in": "Raman", "gruneisen_parameter": 1.72, "slope_cm-1_per_GPa": 6.6, "kinetic_energy_and_motion": "O 100%; stretches Fe–O"}], "bulk_modulus_GPa": 175, "percent_change_of_axes_for_1_percent_of_volume": {"a": 0.42, "b": 0.33, "c": 0.24}}, "measured": ["The measured highest Raman-active phonon that isn't an LO mode is 642 cm⁻¹, at 80 K, by Raman scattering, on a powder (Weber et al., arXiv:1609.07987, 2016).", "A measured frequency includes anharmonicity, which a harmonic one leaves out, and a mode that the measurement doesn't see can lie higher.", "Measured: bulk modulus 172 GPa (high-pressure diffraction).", "Measured: bulk modulus 170 GPa (powder, 290 K, high-pressure neutron diffraction to 5.5 GPa)."], "structure": {"cell": {"a": 5.588, "b": 7.869, "c": 5.557}, "sites": [["La", "4c", 0.0328, 0.25, 0.4928], ["Fe", "4a", 0, 0, 0], ["O", "4c", 0.4838, 0.25, 0.5769], ["O", "8d", 0.2154, 0.541, 0.716]], "relaxed_in": "r²SCAN+U (U = 2.5 eV on Fe)", "starting_structure": "a measured one from the Crystallography Open Database"}, "ground_state": {"method": "r²SCAN+U", "program": "dft", "energy_above_hull_meV_per_atom": 0, "magnetic_order": "antiferromagnetic"}, "notes_on_the_results": {"notes": ["A separate calculation of its harmonic spectrum, by frozen waves, found no imaginary mode at its own wavevectors."]}, "run_times": {"this_property": ["r²SCAN+U relaxation in a fixed cell, 6 runs (20 atoms, 150 k-points, spin-polarised): from 23 s (2 steps) to 45 s (4 steps) on 16 vCPUs (AMD EPYC), summing to 3.3 min.", "r²SCAN+U finite-difference Γ-point phonons with their ground state, 3 runs (20 atoms, 72 k-points, spin-polarised): 6.2 to 7.4 min each on 16 vCPUs (AMD EPYC), summing to 21 min.", "Together these used 6.4 vCPU-hours."]}}